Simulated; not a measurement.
{"formula": "Cu4O3", "space_group": "I4_1/amd", "property": "the gap and the moments in a hybrid functional", "method": {"name": "a hybrid functional, starting from the crystal as relaxed in r²SCAN", "program": "dft", "settings": {"hybrid": "B3LYP"}, "run_in": "B3LYP", "as_run": ["The DFT code calculated the crystal as relaxed in r²SCAN, with no atom moved and in its magnetic order, in B3LYP, which has 20% exact exchange at every range, with parameters fitted to molecules."], "in_general": "Bands and any moments are made self-consistent in the hybrid from the ground state's magnetic order, with atoms held and without spin–orbit coupling. The less a crystal screens, the more exact exchange it needs. In our tests against 125 nonmagnetic solids' measured gaps, HSE06 was mostly nearer where PBE0 gave under 5 eV, which averaged 0.5 too wide. PBE0 was nearer above. Beyond 6.5 eV both fell short. The DFT code gives the levels and the moments, and our own scripts find the band edges among them."}, "notes": ["The DFT code calculated the crystal as relaxed in r²SCAN, with no atom moved and in its magnetic order, in B3LYP, which has 20% exact exchange at every range, with parameters fitted to molecules."], "values": {"band_gap_by_B3LYP_in_eV": 2.63}, "structure": {"origin_choice": 2, "cell": {"a": 5.799, "c": 9.846}, "sites": [["Cu", "8c", 0, 0, 0], ["Cu", "8d", 0, 0, 0.5], ["O", "4a", 0, 0.75, 0.125], ["O", "8e", 0, 0.25, 0.1366]], "relaxed_in": "r²SCAN", "starting_structure": "a measured one from the Crystallography Open Database"}, "notes_on_the_results": {"notes": ["Band gap (B3LYP): 2.63 eV, direct. That is in the zone of the magnetic cell, which is twice as large as the crystal's primitive cell and folds its bands. r²SCAN's own gap is 0.60 eV, and its least direct gap is 0.72 eV.", "Moments in B3LYP: Cu1 0.67 (0.57 before) μB, with a net moment of 0.00 μB per formula unit."]}, "run_times": {"this_calculation": ["B3LYP single point (28 atoms, 32 k-points, spin-polarised): 1.9 min on 16 vCPUs (Intel Xeon).", "B3LYP single point with band energies (28 atoms, 32 k-points, bands at 1 k-point, spin-polarised): 2.1 min on 32 vCPUs (AMD EPYC).", "Together these used 98 vCPU-minutes."]}}